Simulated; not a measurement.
{"formula": "RbCuBr6", "space_group": "P-1", "property": "refractive index and optical absorption", "method": {"name": "r²SCAN+rVV10 by independent particles, moved to HSE06's gap, without excitons, local fields, phonons or spin–orbit coupling", "program": "dft", "known_error": "In our tests on 54 crystals with direct gaps over 1.2 eV, it missed the refractive index measured below the gap by 3% on average, while Abbe numbers were about a quarter too high, and absorption near the edge was often only half the measured."}, "notes": ["The onsets share the error of HSE06's gap. In our tests on 80 compounds of Cu or Ag, HSE06 missed the measured gap by 0.35 eV on average, and was usually too narrow.", "Coordinates of k are in the reciprocal axes of the conventional cell.", "The remaining notes are on the crystal's structure and ground state.", "r²SCAN+rVV10 puts Cu's and Ag's filled d levels too high, so such a compound's gap is typically 1 to 2 eV too narrow, and can close."], "caution": "Some of these results are doubtful; see the notes after them.", "structure": {"cell": {"a": 5.855, "b": 6.765, "c": 7.954, "alpha": 118.25, "beta": 102.33, "gamma": 107.71}, "sites": [["Rb", "1a", 0, 0, 0], ["Cu", "1f", 0.5, 0, 0.5], ["Br", "2i", 0.0934, 0.4241, 0.8713], ["Br", "2i", 0.3537, 0.3065, 0.5933], ["Br", "2i", 0.3777, 0.8978, 0.7196]], "relaxed_in": "r²SCAN+rVV10", "starting_structure": "a calculated one from the Alexandria database"}, "values": {"refractive_index_at_long_wavelengths": 3.16, "electronic_permittivity": 9.96, "refractive_index_at_589_nm": 2.38, "refractive_index_at_589_nm_by_polarisation": {"at 29° from b": 2.0, "at 39° from a": 1.84, "at 20° from c": 3.18}, "birefringence_at_long_wavelengths": 2.47, "birefringence_at_589_nm": 1.345, "abbe_number": null, "onset_of_direct_absorption_at_1_per_μm_eV": 0.94, "onset_above_band_gap_eV": 0.26, "onset_of_direct_absorption_at_10_per_μm_eV": 1.0, "direct_absorption_at_589_nm_per_μm": 23, "efficiency_of_an_ideal_solar_cell_0.5_μm_thick_by_direct_absorption_percent": 19.1}, "ground_state": {"method": "r²SCAN+rVV10", "program": "dft", "energy_above_hull_meV_per_atom": 49, "magnetic_order": "none"}, "notes_on_the_results": {"notes": ["Every transition is moved up by 0.48 eV, which makes the least direct gap 0.94 eV, as in HSE06. The band gap in HSE06 is 0.68 eV, and without phonons nothing is absorbed between the two.", "The transition across r²SCAN+rVV10's least direct gap, at the zone-boundary point k = (0, 0.5, 0), is weak: its Kane energy 2|p|²/m is 0.15 eV, as a mean over polarisations. The first transition at that point whose mean Kane energy is 1 eV or more lies 2.27 eV higher. But absorption is strong just above that gap, so the transition across the least direct gap doesn't describe the edge.", "Some polarisation reaches 1 per μm at 0.94 eV, and at 1.17 eV all of them do, a spread of 0.23 eV. The first polarisation lies at 32° from a and the last at 58° from a, 81° apart.", "Up to 8 eV, the mean ε₂, smoothed by 0.1 eV, has peaks of 13 at 1.3 eV and 14 at 3.0 eV.", "Light of 589 nm lies above the direct gap, so the index there is the real part of a complex one, which we haven't tested and which can change fast with the wavelength. The mean index rises by 0.3083 from 656 to 486 nm, for an Abbe number of 4.5, which doesn't count, since the crystal absorbs at or near those wavelengths.", "Sunlight (AM1.5G) offers 61.0 mA/cm² above the band gap of 0.68 eV, of which a film 500 nm thick on a mirror, with no reflection at its front, absorbs 51.3 by direct transitions. With only the radiative loss of a perfect absorber with that gap, a film's efficiency would be 19.1%. That is as uncertain as the absorption near the edge.", "The shift exceeds the gap that it corrects, so the strength of the absorption near the edge is uncertain. Local fields, which are strong in a molecule or a molecular ion, would lower the index most along its bonds, and can halve the birefringence."]}, "run_times": {"this_property": ["HSE06 single point with band energies, 2 runs (8 atoms, 75 k-points): 23 s (bands at 11 k-points) and 27 s (bands at 7 k-points) on 16 vCPUs (Intel Xeon).", "HSE06 single point (8 atoms, 75 k-points): 15 s on 16 vCPUs (Intel Xeon).", "r²SCAN+rVV10 single point with independent-particle optics (8 atoms, 150 k-points, 78 bands, k·p interpolation between the k-points): 35 s on 16 vCPUs (Intel Xeon).", "r²SCAN+rVV10 single point with independent-particle optics (8 atoms, 150 k-points, 1 k-point for the optics, 11 empty bands): 21 s on 16 vCPUs (Intel Xeon).", "Together these used 32 vCPU-minutes."]}}